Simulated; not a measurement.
{"formula": "La2Rh4GeSi3", "space_group": "P-4m2", "property": "Bader charges", "method": {"name": "r²SCAN, with Bader's analysis of the density", "program": "our DFT code", "known_error": "In our tests on over 100 crystals, our DFT code's and VASP's mean charges of an element differed by 0.01 e in the median, and by about 0.3 e at most, in perchlorates, where our DFT code's match a calculation with all the electrons."}, "notes": ["Sites are numbered by element in the order of the structure's list, and are given only where an element's atoms differ by 0.05 e or more.", "A Bader charge is not an oxidation state: in a salt it's usually smaller, and in an alloy it also counts how the atoms share the space.", "Our own script averages the atoms' charges, and gives any maximum of the density on a bond between two like atoms of a non-metal or metalloid to those atoms.", "Electrons between the atoms, as in an electride, count as an atom's unless the density has a maximum there."], "values": {"mean_charges_e": {"La": 1.59, "Rh": -1.04, "Ge": 0.06, "Si": 0.3}, "charges_of_unlike_sites_e": {"Rh1": -0.91, "Rh2": -0.91, "Rh3": -1.17, "Si1": 0.24, "Si2": 0.33}, "mean_basin_volumes_Å3": {"La": 20.0, "Rh": 19.9, "Ge": 15.4, "Si": 14.3}}, "structure": {"cell": {"a": 4.232, "c": 9.93}, "sites": [["La", "2g", 0, 0.5, 0.2556], ["Rh", "1a", 0, 0, 0], ["Rh", "1b", 0.5, 0.5, 0], ["Rh", "2g", 0, 0.5, 0.6303], ["Ge", "1c", 0.5, 0.5, 0.5], ["Si", "1d", 0, 0, 0.5], ["Si", "2g", 0, 0.5, 0.8761]], "relaxed_in": "r²SCAN", "starting_structure": "a calculated one from the Alexandria database"}, "ground_state": {"method": "r²SCAN", "program": "our DFT code", "energy_above_hull_meV_per_atom": 43, "magnetic_order": "none"}, "run_times": {"this_property": ["Our DFT code, r²SCAN single point with Bader charges (10 atoms, 486 k-points): 44 s on 4 vCPUs (AMD EPYC)."]}}